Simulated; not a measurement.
{"formula": "Cs2C2", "space_group": "P-62m", "property": "spin–orbit splittings at the band edges", "method": {"name": "r²SCAN with spin–orbit coupling", "program": "dft", "known_error": "In our tests on 11 semiconductors with no atom heavier than tellurium, r²SCAN's split-off energies were typically 5% under the measured ones (in Carrier and Wei, arXiv:cond-mat/0403409), while its gaps are usually too narrow, and its spin splittings have had only one test against measurement (Sakano et al., arXiv:1205.3005)."}, "notes": ["The bands, and so the gap, were made self-consistent with spin–orbit coupling, with no atom moved.", "The remaining notes are on the crystal's structure and ground state.", "The gap in r²SCAN is typically 20 to 30% too narrow, by our tests."], "caution": "The crystal's structure or ground state is in some doubt; see the notes after the results.", "values": {"r²SCAN_gap_without_the_coupling_eV": 3.29, "r²SCAN_gap_with_the_coupling_eV": 3.29, "valence_top_at": "A", "conduction_bottom_at": "Γ", "valence_spin_splitting_meV": 0, "valence_spin_splitting_coefficient_α_eV_Å": "under 0.05", "conduction_spin_splitting_meV": 0, "conduction_spin_splitting_coefficient_α_eV_Å": "under 0.05"}, "structure": {"cell": {"a": 8.611, "c": 5.965}, "sites": [["Cs", "3f", 0.2667, 0, 0], ["Cs", "3g", 0.5987, 0, 0.5], ["C", "2e", 0, 0, 0.3944], ["C", "4h", "1/3", "2/3", 0.1057]], "relaxed_in": "r²SCAN", "starting_structure": "a calculated one from the Open Quantum Materials Database"}, "ground_state": {"method": "r²SCAN", "program": "dft", "energy_above_hull_meV_per_atom": 237, "magnetic_order": "none"}, "notes_on_the_results": {"notes": ["Without the coupling, neither edge is a threefold level that lies clear of the other bands, so no split-off energy is given.", "Spins at the valence edge: the band's two branches lie within 1 meV of each other. Near A they have no splitting that is linear in k, or one with a coefficient under 0.05 eV Å.", "Spins at the conduction edge: the band's two branches lie within 1 meV of each other. Near Γ they have no splitting that is linear in k, or one with a coefficient under 0.05 eV Å.", "The remaining notes are on the crystal's structure and ground state.", "Another structure of this formula, one from the Materials Project in space group Pnma, lies 9 meV per atom below the crystal."]}, "run_times": {"this_property": ["r²SCAN+SOC single point with band energies (12 atoms, 36 k-points, with a search for the band edges over many further k-points): 25 s on 16 vCPUs (AMD EPYC)."]}}